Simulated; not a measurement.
{"formula": "Sr6Te3SeS2", "space_group": "C2/m", "property": "spin–orbit splittings at the band edges", "method": {"name": "r²SCAN with spin–orbit coupling", "program": "dft", "known_error": "In our tests on 11 semiconductors with no atom heavier than tellurium, r²SCAN's split-off energies were typically 5% under the measured ones (in Carrier and Wei, arXiv:cond-mat/0403409), while its gaps are usually too narrow, and its spin splittings have had only one test against measurement (Sakano et al., arXiv:1205.3005)."}, "notes": ["The bands, and so the gap, were made self-consistent with spin–orbit coupling, with no atom moved.", "The crystal has an inversion, which with time reversal keeps every level twofold, so no band's spins are split.", "Coordinates of k are in the reciprocal axes of the conventional cell.", "The remaining notes are on the crystal's structure and ground state.", "The gap in r²SCAN+rVV10 is typically 20 to 30% too narrow, by our tests.", "With spin–orbit coupling a gap in r²SCAN+rVV10 is usually too narrow, so it needn't be nearer the real one than the gap without."], "caution": "Some of these results are doubtful; see the notes after them.", "values": {"r²SCAN_gap_without_the_coupling_eV": 2.08, "r²SCAN_gap_with_the_coupling_eV": 1.84, "valence_top_at": "Γ", "conduction_bottom_at": "zone-boundary point k = (0.5, 0.5, −0.5)", "valence_spin_splitting_meV": 0, "valence_spin_splitting_coefficient_α_eV_Å": 0, "conduction_spin_splitting_meV": 0, "conduction_spin_splitting_coefficient_α_eV_Å": 0}, "structure": {"cell": {"a": 7.793, "b": 13.497, "c": 7.841, "beta": 109.35}, "sites": [["Sr", "4i", 0.2371, 0, 0.7283], ["Sr", "8j", 0.246, 0.3304, 0.7295], ["Te", "2a", 0, 0, 0], ["Te", "4g", 0, 0.3351, 0], ["Se", "2d", 0, 0.5, 0.5], ["S", "4h", 0, 0.1668, 0.5]], "relaxed_in": "r²SCAN+rVV10", "starting_structure": "a calculated one from the Alexandria database"}, "ground_state": {"method": "r²SCAN+rVV10", "program": "dft", "energy_above_hull_meV_per_atom": 35, "magnetic_order": "none"}, "notes_on_the_results": {"notes": ["Without the coupling, the valence edge at Γ has three levels within 388 meV. With it, the second pair of levels there lies 265 meV lower than the first, and the third 862 meV lower. The closest fit to one threefold level has a split-off energy of 648 meV. That doesn't count as a value, since levels so far apart may be unrelated, and fit by chance.", "Without the coupling, the conduction edge isn't a threefold level that lies clear of the other bands, so it gets no split-off energy."]}, "run_times": {"this_property": ["r²SCAN single point, 2 runs (12 atoms): 10 s (3×3×3 k-mesh) and 18 s (96 k-points) on 4 vCPUs (AMD EPYC).", "r²SCAN single point with band energies, 3 runs (12 atoms, 3×3×3 k-mesh): from 11 s (bands at 53 k-points) to 17 s (bands at 80 k-points) on 16 vCPUs (AMD EPYC), summing to 44 s.", "r²SCAN single point with band energies (12 atoms, 3×3×3 k-mesh, bands at 15 k-points): 12 s on 4 vCPUs (AMD EPYC).", "r²SCAN+SOC single point with band energies (12 atoms, 3×3×3 k-mesh, with a search for the band edges over many further k-points): 16 s on 16 vCPUs (AMD EPYC).", "Together these used 19 vCPU-minutes."]}}